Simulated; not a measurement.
{"formula": "Lu2In", "space_group": "P6_3/mmc", "property": "optical response and colour of a metal", "method": {"name": "r²SCAN", "program": "dft", "known_error": "In our tests on 21 metals, its reflectance near 633 nm missed the measured one by 4 percentage points in the median, but by 19 to 28 in copper, TiN and AuAl₂, and in an earlier test by 38 in VN."}, "notes": ["The spectrum is that of independent particles, without local fields or spin–orbit coupling. The free electrons' damping isn't calculated, but taken as 0.1 eV. The transitions between bands are smeared by 0.1 eV, and their lifetimes, which would smooth peaks and dips, are left out.", "A reflectance is a flat surface's at normal incidence, and the colour is that of its mirror reflection in daylight. They and ε are means over polarisations. The film is free-standing and has that mean ε, and the sunlight is AM1.5G. The sphere is far smaller than the wavelength, and a value for a range is a mean over photon energy.", "These are the figures of the magnetic order that is given, and can change much with that order. The plasma energy and colour can be far off if the moments are false.", "The lowest plasmon is taken as the first energy at which ε₁ rises through zero with an ε₂ under 2, or under 5 if that zero is sharp. The strongest peak of energy loss can lie far higher. Over 8 eV ε₁ often grazes zero, so the plasmon can be many eV wide, and another zero could have counted. Its energy hasn't been tested against measurement."], "caution": "The crystal's structure or ground state is in some doubt; see the notes after the results.", "values": {"unscreened_plasma_energy_of_free_electrons_eV": 3.49, "least_unscreened_plasma_energy_over_polarisations_eV": 3.07, "polarisation_of_plasmon_and_onset": "along c", "lowest_plasmon_eV": 13.6, "interband_onset_eV": null, "reflectance_percent": {"450 nm": 45, "550 nm": 49, "633 nm": 62, "650 nm": 62}, "permittivity_at_633_nm": {"ε1": -7.7, "ε2": 16}, "interband_ε2": {"0.5 eV": 23, "0.75 eV": 15, "1 eV": 23, "1.25 eV": 31, "1.5 eV": 36, "2 eV": 15, "3 eV": 9.7, "5 eV": 7.4}, "plasmonic_quality_−ε1/ε2_at_633_nm": 0.47, "colour_CIELAB": {"L*": 77, "a*": 6, "b*": 6, "C*": 9}, "sunlight_absorbed_by_an_opaque_piece_percent": 45, "daylight_through_a_10_nm_film_percent": 33, "width_of_hyperbolic_range_eV": 0.0, "absorption_of_a_small_sphere_in_water_um2_per_um3": {"400 to 700 nm": 21, "700 to 1350 nm": 4.1}, "mean_interband_ε2_from_800_to_2500_nm": 25}, "structure": {"cell": {"a": 5.237, "c": 6.556}, "sites": [["Lu", "2a", 0, 0, 0], ["Lu", "2c", "1/3", "2/3", 0.25], ["In", "2d", "1/3", "2/3", 0.75]], "relaxed_in": "r²SCAN", "starting_structure": "a calculated one from the Materials Project"}, "ground_state": {"method": "r²SCAN", "program": "dft", "energy_above_hull_meV_per_atom": 0, "magnetic_order": "ferromagnetic", "kind_of_order_is_decided_in_this_method": false}, "notes_on_the_results": {"notes": ["The free electrons' plasma energy is 3.49 eV (3.1 across c and 4.2 along c). The plasmon is given for light polarised along c, where the crystal conducts best. That polarisation's ε₁ first rises through zero at 0.77 eV, but with an ε₂ of 19 that is too damped to count as a plasmon. The lowest zero that is sharp, or has little loss, is the plasmon at 13.60 eV.", "Up to 8 eV, the mean ε₂ of the transitions between bands has local peaks of 37 at 1.4 eV and 5.1 at 7.0 eV. For light polarised along c, the ε₂ of the transitions between bands is already over 1 at 0.3 eV, the lowest energy that is looked at, so no onset is given. A clear window, in which it stays under 1 just above the plasmon, is looked for only where the plasmon lies under 5 eV.", "The absorption of a small sphere of it in water has no strong, clear peak between 0.5 and 5 eV, but rises to 67 μm² per μm³ by 5 eV. The sphere's plasmon needs ε₁ near −3.5 and a small ε₂.", "From 2.73 eV to 3.24 eV, ε₁ is negative for one polarisation and positive for another, and that is the widest of several such stretches. But to count as hyperbolic it has to be larger in size than ε₂ in both, and no such range is 0.05 eV wide. Within that stretch it comes nearest at 2.95 eV, where ε is −0.89 + 11i across c and 0.64 + 7.9i along c.", "The remaining notes are on the crystal's structure and ground state.", "The magnetic order is undecided, since the lowest states are too close to rank with confidence. DFT often gives a metal weak moments that the real one lacks, so this one's may not be real."]}, "run_times": {"this_property": ["r²SCAN single point with independent-particle optics (6 atoms, 800 k-points, 64 empty bands, spin-polarised): 40 min on 4 vCPUs (AMD EPYC)."]}}